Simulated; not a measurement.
{"formula": "VPtAl2", "space_group": "P4/mmm", "property": "plasma frequency and Fermi velocity", "method": {"name": "r²SCAN", "program": "The DFT code and BoltzTraP2 26.3.1", "known_error": "In our tests on 28 metals, its plasma frequencies missed the measured ones by 13% in the median and were mostly too high, most of all in the magnets Fe and FeSn, at 1.7 and 2.6 times the measured."}, "notes": ["BoltzTraP2 interpolated the bands from 175 irreducible k-points. The sums over the Fermi surface are at 300 K, without spin–orbit coupling. The plasma frequency is Drude's, unscreened. All electrons are taken to have one mean free path λ, which isn't calculated. Correlations that make electrons heavier are left out.", "These are the figures of the magnetic order that is given, and can change much with that order.", "The remaining notes are on the crystal's structure and ground state.", "r²SCAN can give a metal moments that are too large, or that the real one lacks, and can choose the wrong order."], "values": {"plasma_frequency_eV": 4.15, "rms_fermi_velocity_1e5_m_per_s": 4.97, "resistivity_times_mean_free_path_1e-16_ohm_m2": 14.9, "lowest_plasma_frequency_eV": 3.56, "highest_plasma_frequency_eV": 4.42, "resistivity_times_mean_free_path_along_best_axis_1e-16_ohm_m2": 12.8, "resistivity_times_mean_free_path_along_worst_axis_1e-16_ohm_m2": 22.3}, "structure": {"cell": {"a": 4.1, "c": 3.443}, "sites": [["V", "1a", 0, 0, 0], ["Pt", "1c", 0.5, 0.5, 0], ["Al", "2e", 0, 0.5, 0.5]], "relaxed_in": "r²SCAN", "starting_structure": "a calculated one from the Alexandria database"}, "ground_state": {"method": "r²SCAN", "program": "dft", "energy_above_hull_meV_per_atom": 88, "magnetic_order": "antiferromagnetic"}, "notes_on_the_results": {"notes": ["The plasma frequency is 4.42 eV in the ab plane and 3.56 along c, with a root mean square of 4.15. On their own k-mesh, these sums have 0.39 states per eV and atom at the Fermi level.", "The resistivity times λ is 12.8 × 10⁻¹⁶ Ω m² in the ab plane and 22.3 along c, with a harmonic mean of 14.9."]}, "run_times": {"this_property": ["r²SCAN single point with band energies, 3 runs (8 atoms, 1,944 k-points, spin-polarised): from 10 s (bands at 175 k-points) to 18 s (bands at 320 k-points) on 16 vCPUs (AMD EPYC), summing to 39 s.", "BoltzTraP2, band interpolation and Boltzmann transport, 2 runs (8 atoms): 9 s (10 bands, 75 irreducible k-points) and 12 s (14 bands, 175 irreducible k-points) on 4 vCPUs (AMD EPYC).", "Together these used 12 vCPU-minutes."]}}